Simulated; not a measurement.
{"material": "LaZn₅ on SiGe(001)", "family": "metallic compounds on silicon and germanium", "design": {"semiconductor": "SiGe", "face": "(001)", "contact": "LaZn5"}, "name": "LaZn₅ on SiGe(001)", "semiconductor": "SiGe", "semiconductor_face": "(001)", "contact": "LaZn5", "contact_structure": "relaxed from COD 2233312", "contact_space_group": "P6/mmm", "spin": "none, so any magnetic order is left out", "terminating_element": null, "segregated_element": null, "method": "Periodic cells of alternating semiconductor and contact, each with two interfaces and its own orientation of the contact, which takes the strain. The learned potential PET-MAD chose each cell's endings and arrangement. Our DFT code then relaxed all but the semiconductor's middle in r²SCAN (PAW, 480 eV). A barrier joins r²SCAN's Fermi level to the bulk's HSE06 band edges through the electrostatic potential in that middle, with spin–orbit coupling in the valence edge. It and the interface energy are means of the cell's two interfaces. The interface energy is against the bulk semiconductor and the strained contact, whose strain energy is the learned potential's, at the chemical potentials given, which are in the middle of any range that is left free, and against the pure element for any added atoms. That with no reservoir has each cell at the potentials that favour it least, of those that the two crystals allow. A relaxation has settled once its forces are under 0.12 eV/Å and the next step promises under 0.03 eV, or once they are under 0.35 eV/Å and two steps have gained under 0.03 eV.", "check_against_measurements": {"summary": "This method failed its comparison with measurements on such contacts. Against published barriers of 12 compound contacts on Si and Ge, half of them sputtered nitrides and most with one reading, it was 0.30 eV off (root mean square). The difference between two contacts was 0.36 eV off, which is worse than the 0.26 eV of predicting none, and had the right sign in only 7 of 18 pairs that differ by 0.2 eV or more. Three of the nitrides, including the worst miss, had an amorphous layer at the interface, which the calculation lacks, but it fails without them too. SiGe and interface energies are unchecked. So these values are this method's, and aren't known to be a real contact's.", "properties": {}}, "notes": ["every interface is clean and at 0 K; the search lets the outer 3 to 4 Å of each crystal mix, which for a reactive metal can take up most or all of the contact, as that may be only 11 Å thick", "the search is short and can miss the lowest arrangement, and the barriers have no image lowering or band bending", "the k-mesh is shifted to leave out the zone's centre, so states at a band's very edge aren't sampled; a negative barrier means that the Fermi level lies in the band, and its size is rough", "VASP supplied the band edges' small steps from the k-mesh to the true extrema, and the spin–orbit shift", "SiGe is an ordered crystal, which stands for the alloy with equal parts"], "caution": "Some of these results are doubtful; see the notes after them.", "electron_barrier_eV": 0.48, "hole_barrier_eV": 0.56, "hse06_band_gap_eV": 1.03, "interface_energy_J_per_m2": 0.5, "interface_energy_with_no_reservoir_J_per_m2": 0.98, "values_are": "means over the cells", "cells_without_a_result": 0, "barrier_standard_error_eV": 0.07, "barrier_standard_error_is": "from the 0.14 eV by which such a contact's cells usually scatter", "chemical_potentials_against_the_elements_eV": {"Si": 0.01, "Ge": 0.01, "La": -1.08, "Zn": -0.2}, "cells": [{"contact_face": "(10-10)", "contact_strains_percent": [2.2, -1.1], "area_angstrom2": 92.2, "formula": "Ge55La17Si48Zn63", "electron_barrier_eV": 0.58, "hole_barrier_eV": 0.46, "interface_energy_J_per_m2": 0.47, "rough_electron_barriers_at_the_semiconductors_upper_and_lower_faces_from_the_field_in_its_middle_eV": [0.43, 0.73], "k_mesh": [6, 2, 1], "largest_force_eV_per_angstrom": 0.113, "relaxation_settled": true, "thickest_mixed_layer_angstrom": 0.0, "contact_atoms": 80, "contact_atoms_over_3.6_angstrom_from_the_semiconductors": 61, "structure_from_the_learned_potential": {"lattice_angstrom": [[3.921, 3.921, 0.0], [-11.762, 11.762, 0.0], [-5.844, 3.708, 40.151]], "species": ["Zn", "Zn", "Zn", "Zn", "Zn", "Zn", "Zn", "Zn", "Zn", "Zn", "Zn", "Zn", "Zn", "Zn", "Zn", "Zn", "Zn", "Zn", "Zn", "La", "Zn", "La", "La", "La", "Ge", "Ge", "Ge", "Ge", "Ge", "Ge", "Ge", "Si", "Si", "Si", "Si", "Si", "Si", "Ge", "Ge", "Ge", "Ge", "Ge", "Ge", "Si", "Si", "Si", "Si", "Si", "Si", "Ge", "Ge", "Ge", "Ge", "Ge", "Ge", "Si", "Si", "Si", "Si", "Si", "Si", "Ge", "Ge", "Ge", "Ge", "Ge", "Ge", "Si", "Si", "Si", "Si", "Si", "Si", "Ge", "Ge", "Ge", "Ge", "Ge", "Ge", "Si", "Si", "Si", "Si", "Si", "Si", "Ge", "Ge", "Ge", "Ge", "Ge", "Ge", "Si", "Si", "Si", "Si", "Si", "Si", "Ge", "Ge", "Ge", "Ge", "Ge", "Ge", "Si", "Si", "Si", "Si", "Si", "Si", "Ge", "Ge", "Ge", "Ge", "Ge", "Ge", "Si", "Si", "Si", "Si", "Si", "Si", "Ge", "Ge", "Ge", "Ge", "Ge", "Ge", "Zn", "La", "La", "La", "La", "La", "Zn", "Zn", "Zn", "Zn", "Zn", "Zn", "Zn", "Zn", "Zn", "Zn", "Zn", "Zn", "Zn", "Zn", "Zn", "Zn", "Zn", "Zn", "La", "La", "La", "La", "Zn", "Zn", "Zn", "Zn", "Zn", "Zn", "Zn", "Zn", "Zn", "Zn", "Zn", "Zn", "Zn", "Zn", "Zn", "Zn", "Zn", "Zn", "Zn", "Zn", "La", "La", "La", "La", "Zn", "Zn", "Zn", "Zn"], "cartesian_positions_angstrom": [[1.87, 1.991, -15.756], [-6.925, 10.83, -15.635], [-1.084, 4.929, -15.618], [-4.012, 7.884, -15.607], [-9.334, 11.35, -14.959], [1.328, 4.405, -14.932], [-7.398, 13.284, -14.916], [-0.619, 2.475, -14.893], [-3.522, 5.421, -14.836], [-4.495, 10.343, -14.835], [-6.396, 8.428, -14.795], [-1.621, 7.33, -14.784], [3.839, 3.97, -14.19], [0.839, 6.847, -14.15], [-8.848, 8.918, -14.156], [-2.051, 9.843, -14.052], [-0.651, 8.272, -12.63], [-7.377, 7.496, -12.621], [-10.097, 10.421, -12.647], [1.901, 1.997, -12.616], [2.027, 5.333, -12.583], [-4.011, 7.881, -12.431], [-6.782, 10.938, -12.412], [-1.239, 4.819, -12.372], [3.84, 3.972, -11.476], [0.148, 6.596, -10.415], [-3.862, 5.346, -10.406], [-7.783, 13.398, -10.426], [-7.942, 9.065, -10.4], [-3.98, 10.349, -10.387], [-0.086, 2.354, -10.388], [-1.954, 9.807, -9.121], [-1.866, 5.898, -9.091], [-5.958, 9.78, -9.074], [1.955, 1.971, -9.092], [-5.899, 13.591, -8.979], [-1.946, 2.101, -8.937], [-2.016, 7.862, -7.682], [-9.814, 11.739, -7.691], [-5.816, 7.82, -7.668], [1.976, 3.947, -7.672], [-5.962, 11.685, -7.564], [-1.886, 4.015, -7.55], [-7.831, 7.824, -6.279], [-7.903, 11.756, -6.221], [-0.016, 7.863, -6.275], [-3.914, 7.842, -6.229], [0.005, 0.0, -6.267], [0.058, 3.93, -6.215], [-7.841, 9.802, -4.852], [-7.841, 13.722, -4.852], [-3.921, 5.881, -4.852], [-3.921, 9.802, -4.852], [0.0, 1.96, -4.852], [0.0, 5.881, -4.852], [-5.881, 5.881, -3.465], [-5.881, 9.802, -3.465], [1.96, 5.881, -3.465], [-1.96, 5.881, -3.465], [-9.802, 9.802, -3.465], [1.96, 1.96, -3.465], [-5.881, 7.841, -2.079], [-5.881, 11.762, -2.079], [-1.96, 3.921, -2.079], [-1.96, 7.841, -2.079], [-9.802, 11.762, -2.079], [1.96, 3.921, -2.079], [0.0, 7.841, -0.693], [-3.921, 7.841, -0.693], [0.0, 0.0, -0.693], [0.0, 3.921, -0.693], [-3.921, 11.762, -0.693], [-7.841, 11.762, -0.693], [-3.921, 5.881, 0.693], [-3.921, 9.802, 0.693], [0.0, 1.96, 0.693], [0.0, 5.881, 0.693], [-7.841, 9.802, 0.693], [-7.841, 13.722, 0.693], [1.96, 5.881, 2.079], [-1.96, 5.881, 2.079], [-9.802, 9.802, 2.079], [1.96, 1.96, 2.079], [-5.881, 5.881, 2.079], [-5.881, 9.802, 2.079], [-1.96, 3.921, 3.465], [-1.96, 7.841, 3.465], [-9.802, 11.762, 3.465], [1.96, 3.921, 3.465], [-5.881, 7.841, 3.465], [-5.881, 11.762, 3.465], [0.0, 0.0, 4.852], [0.0, 3.921, 4.852], [-3.921, 11.762, 4.852], [-7.841, 11.762, 4.852], [0.0, 7.841, 4.852], [-3.921, 7.841, 4.852], [0.006, 1.955, 6.269], [0.017, 5.861, 6.245], [-7.854, 9.814, 6.236], [-7.842, 13.726, 6.266], [-3.93, 5.868, 6.222], [-3.916, 9.815, 6.217], [-5.874, 9.876, 7.585], [-1.972, 5.794, 7.591], [-5.89, 5.892, 7.608], [-9.792, 9.836, 7.664], [1.96, 5.817, 7.675], [-9.797, 13.719, 7.689], [-2.041, 7.773, 8.887], [-5.858, 7.921, 8.921], [-5.84, 11.796, 9.036], [-2.012, 3.857, 9.045], [-9.753, 11.774, 9.1], [1.989, 3.884, 9.136], [-0.165, 7.789, 10.324], [-3.943, 7.857, 10.363], [-7.747, 7.973, 10.379], [-0.055, 3.82, 10.466], [-7.754, 11.815, 10.501], [-11.688, 11.739, 10.561], [-3.296, 9.918, 11.651], [-4.515, 5.895, 11.704], [-0.424, 5.841, 11.741], [-7.598, 9.872, 11.895], [-7.602, 13.677, 12.012], [-0.018, 1.947, 12.014], [-5.479, 8.81, 12.535], [-2.404, 3.919, 12.85], [1.96, 3.885, 13.1], [-5.308, 11.684, 13.359], [-9.618, 11.733, 13.383], [-2.625, 7.661, 13.51], [-5.857, 6.89, 13.906], [-0.233, 5.641, 14.249], [-7.638, 13.656, 14.721], [-0.546, 2.689, 14.997], [-6.779, 9.019, 15.086], [-4.297, 5.434, 15.24], [-7.518, 11.297, 15.974], [3.689, 4.178, 15.956], [1.699, 2.103, 15.977], [-1.818, 5.169, 16.027], [-9.322, 9.394, 16.065], [0.496, 7.154, 16.053], [-2.662, 10.119, 16.135], [-4.575, 8.028, 16.14], [1.046, 4.637, 16.335], [-5.076, 10.628, 16.551], [-2.043, 7.67, 16.772], [-7.83, 13.583, 17.159], [-7.002, 8.662, 18.265], [-9.809, 11.624, 18.393], [-0.983, 2.709, 18.172], [-3.99, 5.689, 18.346], [-3.587, 9.141, 18.317], [-6.344, 12.032, 18.331], [2.36, 3.364, 18.262], [-0.528, 6.073, 18.171], [-4.992, 10.586, 19.874], [-7.869, 13.574, 19.886], [0.922, 4.724, 19.82], [-2.017, 7.644, 19.776], [-4.484, 8.145, 20.619], [-7.415, 11.112, 20.676], [1.435, 2.288, 20.616], [-1.513, 5.199, 20.558], [-2.527, 10.111, 20.618], [-5.444, 13.056, 20.666], [3.384, 4.253, 20.621], [0.449, 7.159, 20.569], [-6.923, 8.658, 21.411], [-9.862, 11.592, 21.492], [-1.013, 2.769, 21.349], [-3.973, 5.694, 21.423], [-4.968, 10.614, 22.941], [-7.9, 13.559, 22.977], [0.957, 4.728, 22.918], [-2.008, 7.657, 22.908], [-5.493, 7.17, 22.923], [-8.402, 10.087, 22.99], [0.443, 1.334, 22.966], [-2.444, 4.227, 22.898]]}, "structure_relaxed_in_r2scan": {"lattice_angstrom": [[3.921, 3.921, 0.0], [-11.762, 11.762, 0.0], [-5.848, 3.705, 40.2]], "species": ["Zn", "Zn", "Zn", "Zn", "Zn", "Zn", "Zn", "Zn", "Zn", "Zn", "Zn", "Zn", "Zn", "Zn", "Zn", "Zn", "Zn", "Zn", "Zn", "La", "Zn", "La", "La", "La", "Ge", "Ge", "Ge", "Ge", "Ge", "Ge", "Ge", "Si", "Si", "Si", "Si", "Si", "Si", "Ge", "Ge", "Ge", "Ge", "Ge", "Ge", "Si", "Si", "Si", "Si", "Si", "Si", "Ge", "Ge", "Ge", "Ge", "Ge", "Ge", "Si", "Si", "Si", "Si", "Si", "Si", "Ge", "Ge", "Ge", "Ge", "Ge", "Ge", "Si", "Si", "Si", "Si", "Si", "Si", "Ge", "Ge", "Ge", "Ge", "Ge", "Ge", "Si", "Si", "Si", "Si", "Si", "Si", "Ge", "Ge", "Ge", "Ge", "Ge", "Ge", "Si", "Si", "Si", "Si", "Si", "Si", "Ge", "Ge", "Ge", "Ge", "Ge", "Ge", "Si", "Si", "Si", "Si", "Si", "Si", "Ge", "Ge", "Ge", "Ge", "Ge", "Ge", "Si", "Si", "Si", "Si", "Si", "Si", "Ge", "Ge", "Ge", "Ge", "Ge", "Ge", "Zn", "La", "La", "La", "La", "La", "Zn", "Zn", "Zn", "Zn", "Zn", "Zn", "Zn", "Zn", "Zn", "Zn", "Zn", "Zn", "Zn", "Zn", "Zn", "Zn", "Zn", "Zn", "La", "La", "La", "La", "Zn", "Zn", "Zn", "Zn", "Zn", "Zn", "Zn", "Zn", "Zn", "Zn", "Zn", "Zn", "Zn", "Zn", "Zn", "Zn", "Zn", "Zn", "Zn", "Zn", "La", "La", "La", "La", "Zn", "Zn", "Zn", "Zn"], "cartesian_positions_angstrom": [[1.881, 1.987, -15.813], [-6.923, 10.812, -15.677], [-1.07, 4.945, -15.681], [-4.012, 7.884, -15.6], [-9.322, 11.338, -14.978], [1.324, 4.405, -14.963], [-7.391, 13.258, -14.944], [-0.624, 2.488, -14.952], [-3.516, 5.405, -14.896], [-4.489, 10.357, -14.874], [-6.4, 8.429, -14.786], [-1.611, 7.331, -14.784], [3.841, 3.965, -14.248], [0.827, 6.844, -14.174], [-8.842, 8.906, -14.155], [-2.04, 9.856, -14.012], [-0.604, 8.304, -12.631], [-7.399, 7.482, -12.601], [-10.178, 10.445, -12.727], [1.9, 1.993, -12.738], [2.118, 5.307, -12.676], [-3.991, 7.884, -12.484], [-6.87, 10.92, -12.456], [-1.151, 4.832, -12.457], [3.838, 3.965, -11.415], [0.096, 6.626, -10.352], [-3.851, 5.315, -10.356], [-7.83, 13.42, -10.415], [-7.892, 9.015, -10.332], [-3.994, 10.351, -10.334], [-0.035, 2.32, -10.379], [-1.953, 9.798, -9.078], [-1.875, 5.899, -9.035], [-5.954, 9.773, -9.007], [1.959, 1.968, -9.027], [-5.903, 13.598, -9.0], [-1.938, 2.086, -8.956], [-2.014, 7.86, -7.647], [-9.816, 11.726, -7.675], [-5.819, 7.809, -7.632], [1.977, 3.952, -7.657], [-5.966, 11.702, -7.557], [-1.878, 3.994, -7.547], [-7.842, 7.825, -6.27], [-7.905, 11.757, -6.211], [-0.001, 7.858, -6.268], [-3.914, 7.839, -6.203], [0.005, -0.001, -6.253], [0.062, 3.928, -6.206], [-7.841, 9.802, -4.852], [-7.841, 13.722, -4.852], [-3.921, 5.881, -4.852], [-3.921, 9.802, -4.852], [0.0, 1.96, -4.852], [0.0, 5.881, -4.852], [-5.881, 5.881, -3.465], [-5.881, 9.802, -3.465], [1.96, 5.881, -3.465], [-1.96, 5.881, -3.465], [-9.802, 9.802, -3.465], [1.96, 1.96, -3.465], [-5.881, 7.841, -2.079], [-5.881, 11.762, -2.079], [-1.96, 3.921, -2.079], [-1.96, 7.841, -2.079], [-9.802, 11.762, -2.079], [1.96, 3.921, -2.079], [0.0, 7.841, -0.693], [-3.921, 7.841, -0.693], [0.0, 0.0, -0.693], [0.0, 3.921, -0.693], [-3.921, 11.762, -0.693], [-7.841, 11.762, -0.693], [-3.921, 5.881, 0.693], [-3.921, 9.802, 0.693], [0.0, 1.96, 0.693], [0.0, 5.881, 0.693], [-7.841, 9.802, 0.693], [-7.841, 13.722, 0.693], [1.96, 5.881, 2.079], [-1.96, 5.881, 2.079], [-9.802, 9.802, 2.079], [1.96, 1.96, 2.079], [-5.881, 5.881, 2.079], [-5.881, 9.802, 2.079], [-1.96, 3.921, 3.465], [-1.96, 7.841, 3.465], [-9.802, 11.762, 3.465], [1.96, 3.921, 3.465], [-5.881, 7.841, 3.465], [-5.881, 11.762, 3.465], [0.0, 0.0, 4.852], [0.0, 3.921, 4.852], [-3.921, 11.762, 4.852], [-7.841, 11.762, 4.852], [0.0, 7.841, 4.852], [-3.921, 7.841, 4.852], [0.001, 1.957, 6.249], [0.012, 5.864, 6.227], [-7.854, 9.818, 6.228], [-7.84, 13.728, 6.26], [-3.932, 5.872, 6.213], [-3.913, 9.816, 6.212], [-5.875, 9.878, 7.567], [-1.967, 5.812, 7.564], [-5.882, 5.899, 7.595], [-9.791, 9.84, 7.651], [1.955, 5.835, 7.634], [-9.808, 13.724, 7.657], [-2.012, 7.782, 8.871], [-5.859, 7.93, 8.907], [-5.851, 11.797, 9.019], [-1.999, 3.876, 8.993], [-9.784, 11.792, 9.074], [1.966, 3.901, 9.082], [-0.126, 7.788, 10.289], [-3.916, 7.847, 10.298], [-7.756, 7.952, 10.347], [-0.061, 3.848, 10.423], [-7.784, 11.828, 10.441], [-11.737, 11.75, 10.504], [-3.3, 9.874, 11.604], [-4.476, 5.917, 11.632], [-0.411, 5.853, 11.727], [-7.635, 9.879, 11.821], [-7.621, 13.688, 11.961], [-0.036, 1.966, 11.926], [-5.508, 8.82, 12.493], [-2.449, 3.955, 12.917], [1.984, 3.879, 13.188], [-5.243, 11.658, 13.44], [-9.605, 11.71, 13.433], [-2.662, 7.627, 13.599], [-5.836, 6.868, 13.847], [-0.256, 5.622, 14.262], [-7.642, 13.651, 14.791], [-0.535, 2.8, 15.038], [-6.76, 8.925, 15.189], [-4.297, 5.433, 15.26], [-7.503, 11.258, 16.009], [3.684, 4.19, 16.009], [1.671, 2.102, 16.049], [-1.839, 5.175, 16.053], [-9.313, 9.357, 16.117], [0.512, 7.151, 16.048], [-2.651, 10.117, 16.106], [-4.539, 8.008, 16.239], [1.024, 4.668, 16.426], [-5.062, 10.601, 16.621], [-2.0, 7.678, 16.799], [-7.858, 13.538, 17.21], [-6.996, 8.63, 18.35], [-9.822, 11.58, 18.409], [-1.004, 2.728, 18.256], [-3.952, 5.69, 18.382], [-3.549, 9.153, 18.353], [-6.352, 12.029, 18.364], [2.376, 3.355, 18.305], [-0.53, 6.06, 18.173], [-5.006, 10.567, 19.872], [-7.884, 13.558, 19.923], [0.927, 4.727, 19.838], [-1.98, 7.652, 19.788], [-4.464, 8.138, 20.658], [-7.413, 11.128, 20.735], [1.442, 2.288, 20.658], [-1.507, 5.199, 20.584], [-2.518, 10.106, 20.629], [-5.457, 13.048, 20.686], [3.374, 4.227, 20.668], [0.452, 7.15, 20.618], [-6.919, 8.67, 21.444], [-9.862, 11.594, 21.477], [-1.015, 2.748, 21.385], [-3.965, 5.679, 21.418], [-4.943, 10.62, 22.92], [-7.904, 13.552, 23.054], [0.937, 4.707, 22.922], [-2.01, 7.646, 22.923], [-5.477, 7.165, 22.927], [-8.402, 10.112, 23.018], [0.444, 1.307, 22.999], [-2.456, 4.207, 22.925]]}}, {"contact_face": "(10-10)", "contact_strains_percent": [6.2, -4.7], "area_angstrom2": 92.2, "formula": "Ge55La18Si51Zn62", "electron_barrier_eV": 0.55, "hole_barrier_eV": 0.48, "interface_energy_J_per_m2": 0.37, "k_mesh": [4, 4, 1], "largest_force_eV_per_angstrom": 0.084, "relaxation_settled": true, "thickest_mixed_layer_angstrom": 2.4, "contact_atoms": 80, "contact_atoms_over_3.6_angstrom_from_the_semiconductors": 53, "structure_from_the_learned_potential": {"lattice_angstrom": [[3.921, 7.841, 0.0], [-7.841, 7.841, 0.0], [1.503, -3.117, 41.272]], "species": ["Zn", "Zn", "Zn", "Zn", "Zn", "Zn", "Zn", "Zn", "Zn", "Zn", "Zn", "Zn", "Zn", "Zn", "Zn", "Zn", "Zn", "Zn", "Zn", "La", "La", "Zn", "La", "Ge", "La", "La", "Si", "Si", "Si", "Ge", "Ge", "Ge", "Ge", "Ge", "Ge", "Si", "Si", "Si", "Si", "Si", "Si", "Ge", "Ge", "Ge", "Ge", "Ge", "Ge", "Si", "Si", "Si", "Si", "Si", "Si", "Ge", "Ge", "Ge", "Ge", "Ge", "Ge", "Si", "Si", "Si", "Si", "Si", "Si", "Ge", "Ge", "Ge", "Ge", "Ge", "Ge", "Si", "Si", "Si", "Si", "Si", "Si", "Ge", "Ge", "Ge", "Ge", "Ge", "Ge", "Si", "Si", "Si", "Si", "Si", "Si", "Ge", "Ge", "Ge", "Ge", "Ge", "Ge", "Si", "Si", "Si", "Si", "Si", "Si", "Ge", "Ge", "Ge", "Ge", "Ge", "Ge", "Si", "Si", "Si", "Si", "Si", "Si", "Ge", "Ge", "Ge", "Ge", "Ge", "Ge", "Si", "Si", "Si", "Si", "Si", "Si", "La", "Ge", "Ge", "La", "Ge", "Ge", "La", "La", "Ge", "La", "Zn", "Ge", "Zn", "Zn", "Zn", "Zn", "Zn", "Zn", "Zn", "Zn", "Zn", "Zn", "Zn", "Zn", "Zn", "Zn", "Zn", "Zn", "Zn", "La", "La", "La", "La", "Zn", "Zn", "Zn", "Zn", "Zn", "Zn", "Zn", "Zn", "Zn", "Zn", "Zn", "Zn", "Zn", "Zn", "Zn", "Zn", "Zn", "Zn", "Zn", "Zn", "La", "La", "La", "La", "Zn", "Zn", "Zn", "Zn"], "cartesian_positions_angstrom": [[-3.894, 13.883, -16.846], [-5.932, 9.993, -16.681], [-1.043, 7.968, -16.396], [-2.974, 4.079, -16.31], [-0.63, 5.403, -16.309], [-3.401, 6.568, -16.297], [-3.774, 11.378, -16.069], [-1.263, 10.477, -16.014], [-5.774, 7.579, -15.963], [1.189, 9.441, -15.788], [1.693, 4.594, -15.862], [-0.355, 0.686, -15.791], [-1.525, 12.928, -15.34], [-3.164, 8.913, -15.121], [1.017, 7.058, -15.029], [-0.839, 3.163, -14.869], [-1.759, 6.284, -14.282], [-4.333, 7.057, -13.937], [-2.572, 10.934, -13.85], [-3.925, 13.788, -13.765], [-5.877, 9.995, -13.484], [0.612, 5.532, -13.198], [-3.72, 4.146, -12.992], [-0.682, 3.689, -12.203], [1.854, 8.626, -12.299], [-1.985, 8.245, -11.971], [-3.695, 11.55, -11.843], [-4.83, 7.559, -11.634], [-7.14, 7.821, -11.551], [0.024, 6.105, -10.679], [-0.04, 10.128, -10.472], [-3.828, 13.58, -10.41], [0.072, 2.03, -10.383], [-3.968, 5.602, -10.359], [-4.035, 9.734, -10.322], [1.918, 5.881, -9.172], [-1.904, 5.94, -9.148], [1.906, 9.802, -9.086], [-1.933, 9.789, -9.018], [-1.932, 13.661, -8.926], [-5.915, 9.877, -8.891], [1.957, 7.822, -7.695], [-1.93, 3.958, -7.715], [-1.931, 7.821, -7.638], [1.946, 4.022, -7.605], [-5.893, 7.832, -7.599], [-1.977, 11.72, -7.565], [-0.026, -0.004, -6.248], [-0.023, 3.935, -6.248], [0.021, 7.835, -6.25], [-3.885, 3.917, -6.264], [-3.906, 7.842, -6.246], [-3.939, 11.768, -6.219], [0.0, 1.96, -4.852], [0.0, 5.881, -4.852], [0.0, 9.802, -4.852], [-3.921, 5.881, -4.852], [-3.921, 9.802, -4.852], [-3.921, 13.722, -4.852], [-1.96, 13.722, -3.465], [-5.881, 9.802, -3.465], [1.96, 5.881, -3.465], [1.96, 9.802, -3.465], [-1.96, 5.881, -3.465], [-1.96, 9.802, -3.465], [-5.881, 7.841, -2.079], [1.96, 3.921, -2.079], [1.96, 7.841, -2.079], [-1.96, 3.921, -2.079], [-1.96, 7.841, -2.079], [-1.96, 11.762, -2.079], [-3.921, 3.921, -0.693], [-3.921, 7.841, -0.693], [-3.921, 11.762, -0.693], [0.0, 0.0, -0.693], [0.0, 3.921, -0.693], [0.0, 7.841, -0.693], [-3.921, 5.881, 0.693], [-3.921, 9.802, 0.693], [-3.921, 13.722, 0.693], [0.0, 1.96, 0.693], [0.0, 5.881, 0.693], [0.0, 9.802, 0.693], [1.96, 9.802, 2.079], [-1.96, 5.881, 2.079], [-1.96, 9.802, 2.079], [-5.881, 5.881, 2.079], [-5.881, 9.802, 2.079], [1.96, 5.881, 2.079], [-1.96, 3.921, 3.465], [-1.96, 7.841, 3.465], [-1.96, 11.762, 3.465], [-5.881, 7.841, 3.465], [1.96, 3.921, 3.465], [1.96, 7.841, 3.465], [0.0, 0.0, 4.852], [0.0, 3.921, 4.852], [0.0, 7.841, 4.852], [-3.921, 3.921, 4.852], [-3.921, 7.841, 4.852], [-3.921, 11.762, 4.852], [-0.039, 1.967, 6.3], [0.049, 5.876, 6.207], [0.054, 9.807, 6.286], [-3.95, 5.867, 6.202], [-3.919, 9.818, 6.292], [-3.94, 13.712, 6.184], [-1.953, 5.854, 7.494], [-2.018, 13.702, 7.558], [2.006, 5.871, 7.614], [-5.915, 9.822, 7.691], [-1.906, 9.834, 7.675], [-1.966, 1.999, 7.816], [-2.023, 7.765, 8.894], [-5.953, 7.775, 8.962], [-1.937, 11.834, 9.063], [1.929, 3.97, 9.079], [1.953, 7.756, 9.104], [-1.971, 4.1, 9.123], [-3.97, 7.35, 10.265], [-0.139, 7.206, 10.273], [0.012, 4.743, 10.444], [-3.932, 11.55, 10.463], [-3.913, 4.805, 10.45], [-3.888, 15.636, 10.505], [-1.095, 10.033, 11.672], [-4.22, 9.334, 11.686], [-3.699, 13.561, 11.778], [1.385, 7.019, 12.703], [0.245, 3.798, 12.75], [-1.621, 2.136, 12.776], [-2.532, 5.441, 13.062], [-6.678, 8.234, 13.287], [-1.686, 12.756, 13.465], [-4.652, 11.584, 13.747], [-3.398, 8.656, 13.919], [-0.962, 8.206, 14.113], [0.503, 10.444, 14.389], [-1.984, 10.601, 15.116], [0.3, 4.897, 15.113], [-4.559, 6.733, 15.183], [2.591, 8.828, 15.189], [2.692, 6.332, 15.877], [-2.703, 13.087, 15.963], [-4.711, 9.26, 16.055], [-1.619, 3.356, 16.1], [0.774, 2.461, 16.06], [0.376, 7.305, 16.081], [-4.153, 4.404, 16.183], [-2.369, 8.29, 16.303], [-1.982, 5.808, 16.471], [-6.857, 7.763, 16.558], [0.019, 9.744, 16.831], [-4.946, 11.764, 16.831], [2.506, 8.762, 18.309], [0.414, 4.858, 18.278], [-4.411, 6.804, 18.321], [-2.48, 10.762, 18.332], [-0.958, 7.756, 18.322], [-2.883, 3.907, 18.379], [-3.914, 13.725, 18.282], [-5.895, 9.729, 18.361], [0.01, 9.766, 19.846], [-1.957, 5.859, 19.926], [-6.845, 7.789, 19.955], [-4.938, 11.745, 19.906], [0.251, 7.311, 20.661], [-1.705, 3.393, 20.642], [-2.707, 13.181, 20.644], [-4.642, 9.286, 20.655], [2.69, 6.318, 20.678], [0.743, 2.409, 20.649], [-4.165, 4.376, 20.665], [-2.189, 8.312, 20.647], [2.489, 8.758, 21.378], [0.516, 4.869, 21.398], [-4.448, 6.838, 21.432], [-2.468, 10.76, 21.46], [-6.937, 7.752, 23.062], [-4.935, 11.744, 23.057], [-1.927, 5.868, 22.98], [0.073, 9.75, 22.896], [1.517, 6.806, 23.056], [-0.499, 2.886, 22.918], [-1.462, 12.742, 22.987], [-3.467, 8.786, 22.96]]}, "structure_relaxed_in_r2scan": {"lattice_angstrom": [[3.921, 7.841, 0.0], [-7.841, 7.841, 0.0], [1.47, -3.151, 41.418]], "species": ["Zn", "Zn", "Zn", "Zn", "Zn", "Zn", "Zn", "Zn", "Zn", "Zn", "Zn", "Zn", "Zn", "Zn", "Zn", "Zn", "Zn", "Zn", "Zn", "La", "La", "Zn", "La", "Ge", "La", "La", "Si", "Si", "Si", "Ge", "Ge", "Ge", "Ge", "Ge", "Ge", "Si", "Si", "Si", "Si", "Si", "Si", "Ge", "Ge", "Ge", "Ge", "Ge", "Ge", "Si", "Si", "Si", "Si", "Si", "Si", "Ge", "Ge", "Ge", "Ge", "Ge", "Ge", "Si", "Si", "Si", "Si", "Si", "Si", "Ge", "Ge", "Ge", "Ge", "Ge", "Ge", "Si", "Si", "Si", "Si", "Si", "Si", "Ge", "Ge", "Ge", "Ge", "Ge", "Ge", "Si", "Si", "Si", "Si", "Si", "Si", "Ge", "Ge", "Ge", "Ge", "Ge", "Ge", "Si", "Si", "Si", "Si", "Si", "Si", "Ge", "Ge", "Ge", "Ge", "Ge", "Ge", "Si", "Si", "Si", "Si", "Si", "Si", "Ge", "Ge", "Ge", "Ge", "Ge", "Ge", "Si", "Si", "Si", "Si", "Si", "Si", "La", "Ge", "Ge", "La", "Ge", "Ge", "La", "La", "Ge", "La", "Zn", "Ge", "Zn", "Zn", "Zn", "Zn", "Zn", "Zn", "Zn", "Zn", "Zn", "Zn", "Zn", "Zn", "Zn", "Zn", "Zn", "Zn", "Zn", "La", "La", "La", "La", "Zn", "Zn", "Zn", "Zn", "Zn", "Zn", "Zn", "Zn", "Zn", "Zn", "Zn", "Zn", "Zn", "Zn", "Zn", "Zn", "Zn", "Zn", "Zn", "Zn", "La", "La", "La", "La", "Zn", "Zn", "Zn", "Zn"], "cartesian_positions_angstrom": [[-3.86, 13.895, -16.864], [-5.875, 9.997, -16.709], [-1.034, 7.976, -16.4], [-2.972, 4.094, -16.264], [-0.642, 5.414, -16.317], [-3.372, 6.596, -16.312], [-3.748, 11.397, -16.092], [-1.248, 10.484, -16.009], [-5.751, 7.576, -15.972], [1.211, 9.431, -15.812], [1.717, 4.624, -15.891], [-0.296, 0.734, -15.875], [-1.483, 12.93, -15.321], [-3.162, 8.913, -15.126], [1.02, 7.056, -15.059], [-0.869, 3.174, -14.827], [-1.8, 6.243, -14.27], [-4.368, 7.04, -13.888], [-2.586, 10.929, -13.811], [-3.942, 13.834, -13.799], [-5.855, 10.038, -13.537], [0.595, 5.497, -13.25], [-3.715, 4.101, -12.933], [-0.713, 3.727, -12.134], [1.868, 8.688, -12.352], [-2.007, 8.15, -11.937], [-3.672, 11.602, -11.821], [-4.836, 7.641, -11.583], [-7.155, 7.802, -11.493], [0.051, 6.097, -10.675], [-0.048, 10.01, -10.452], [-3.821, 13.567, -10.361], [0.028, 2.02, -10.351], [-3.963, 5.631, -10.372], [-4.045, 9.779, -10.326], [1.924, 5.862, -9.133], [-1.904, 5.934, -9.131], [1.89, 9.785, -9.044], [-1.951, 9.786, -9.002], [-1.911, 13.681, -8.916], [-5.924, 9.86, -8.895], [1.956, 7.813, -7.67], [-1.938, 3.954, -7.703], [-1.938, 7.822, -7.629], [1.947, 4.0, -7.593], [-5.897, 7.835, -7.587], [-1.98, 11.729, -7.572], [-0.024, -0.005, -6.236], [-0.021, 3.931, -6.24], [0.014, 7.834, -6.245], [-3.894, 3.914, -6.258], [-3.908, 7.841, -6.239], [-3.935, 11.765, -6.215], [0.0, 1.96, -4.852], [0.0, 5.881, -4.852], [0.0, 9.802, -4.852], [-3.921, 5.881, -4.852], [-3.921, 9.802, -4.852], [-3.921, 13.722, -4.852], [-1.96, 13.722, -3.465], [-5.881, 9.802, -3.465], [1.96, 5.881, -3.465], [1.96, 9.802, -3.465], [-1.96, 5.881, -3.465], [-1.96, 9.802, -3.465], [-5.881, 7.841, -2.079], [1.96, 3.921, -2.079], [1.96, 7.841, -2.079], [-1.96, 3.921, -2.079], [-1.96, 7.841, -2.079], [-1.96, 11.762, -2.079], [-3.921, 3.921, -0.693], [-3.921, 7.841, -0.693], [-3.921, 11.762, -0.693], [0.0, 0.0, -0.693], [0.0, 3.921, -0.693], [0.0, 7.841, -0.693], [-3.921, 5.881, 0.693], [-3.921, 9.802, 0.693], [-3.921, 13.722, 0.693], [0.0, 1.96, 0.693], [0.0, 5.881, 0.693], [0.0, 9.802, 0.693], [1.96, 9.802, 2.079], [-1.96, 5.881, 2.079], [-1.96, 9.802, 2.079], [-5.881, 5.881, 2.079], [-5.881, 9.802, 2.079], [1.96, 5.881, 2.079], [-1.96, 3.921, 3.465], [-1.96, 7.841, 3.465], [-1.96, 11.762, 3.465], [-5.881, 7.841, 3.465], [1.96, 3.921, 3.465], [1.96, 7.841, 3.465], [0.0, 0.0, 4.852], [0.0, 3.921, 4.852], [0.0, 7.841, 4.852], [-3.921, 3.921, 4.852], [-3.921, 7.841, 4.852], [-3.921, 11.762, 4.852], [-0.037, 1.97, 6.285], [0.056, 5.879, 6.2], [0.054, 9.81, 6.271], [-3.945, 5.867, 6.194], [-3.923, 9.822, 6.285], [-3.938, 13.714, 6.173], [-1.942, 5.863, 7.466], [-2.016, 13.72, 7.531], [2.014, 5.879, 7.596], [-5.918, 9.834, 7.662], [-1.901, 9.848, 7.644], [-1.964, 2.009, 7.79], [-1.994, 7.776, 8.856], [-5.957, 7.793, 8.923], [-1.928, 11.854, 9.034], [1.929, 3.97, 9.058], [1.968, 7.766, 9.072], [-1.974, 4.121, 9.098], [-3.958, 7.361, 10.17], [-0.116, 7.224, 10.237], [0.018, 4.753, 10.404], [-3.928, 11.512, 10.417], [-3.921, 4.858, 10.397], [-3.872, 15.582, 10.478], [-1.068, 10.057, 11.624], [-4.227, 9.313, 11.662], [-3.64, 13.503, 11.754], [1.474, 7.045, 12.633], [0.254, 3.834, 12.718], [-1.605, 2.16, 12.73], [-2.502, 5.452, 13.054], [-6.659, 8.202, 13.275], [-1.653, 12.722, 13.479], [-4.656, 11.56, 13.736], [-3.371, 8.656, 13.885], [-0.923, 8.201, 14.026], [0.54, 10.397, 14.385], [-1.955, 10.582, 15.071], [0.32, 4.89, 15.103], [-4.558, 6.733, 15.164], [2.582, 8.827, 15.194], [2.657, 6.335, 15.892], [-2.735, 13.074, 15.936], [-4.73, 9.246, 16.036], [-1.63, 3.329, 16.183], [0.79, 2.452, 16.043], [0.322, 7.306, 16.077], [-4.173, 4.393, 16.202], [-2.362, 8.291, 16.264], [-1.995, 5.794, 16.418], [-6.898, 7.751, 16.49], [0.012, 9.747, 16.828], [-5.003, 11.771, 16.824], [2.49, 8.754, 18.371], [0.354, 4.874, 18.329], [-4.416, 6.801, 18.343], [-2.506, 10.754, 18.354], [-1.035, 7.778, 18.336], [-2.915, 3.908, 18.406], [-3.948, 13.73, 18.278], [-5.905, 9.737, 18.368], [-0.013, 9.775, 19.922], [-2.015, 5.852, 20.02], [-6.832, 7.794, 20.024], [-4.942, 11.743, 19.964], [0.243, 7.311, 20.695], [-1.729, 3.383, 20.687], [-2.726, 13.181, 20.669], [-4.646, 9.283, 20.695], [2.681, 6.318, 20.779], [0.736, 2.414, 20.688], [-4.188, 4.379, 20.701], [-2.192, 8.309, 20.656], [2.499, 8.771, 21.447], [0.508, 4.866, 21.442], [-4.443, 6.827, 21.486], [-2.472, 10.761, 21.505], [-6.934, 7.75, 23.166], [-4.951, 11.739, 23.16], [-1.916, 5.864, 23.078], [0.076, 9.74, 22.995], [1.533, 6.808, 23.161], [-0.501, 2.898, 23.002], [-1.442, 12.726, 23.076], [-3.479, 8.782, 23.041]]}}, {"contact_face": "(0001)", "contact_strains_percent": [2.2, -1.6], "area_angstrom2": 76.9, "formula": "Ge45La14Si40Zn49", "electron_barrier_eV": 0.49, "hole_barrier_eV": 0.54, "interface_energy_J_per_m2": 0.64, "rough_electron_barriers_at_the_semiconductors_upper_and_lower_faces_from_the_field_in_its_middle_eV": [0.62, 0.37], "k_mesh": [6, 2, 1], "largest_force_eV_per_angstrom": 0.071, "relaxation_settled": true, "thickest_mixed_layer_angstrom": 1.3, "contact_atoms": 63, "contact_atoms_over_3.6_angstrom_from_the_semiconductors": 45, "structure_from_the_learned_potential": {"lattice_angstrom": [[3.921, 3.921, 0.0], [-11.762, 7.841, 0.0], [3.747, -5.233, 39.173]], "species": ["Zn", "Zn", "Zn", "Zn", "Zn", "Zn", "Zn", "Zn", "Zn", "La", "La", "Zn", "Zn", "Zn", "Zn", "Zn", "Zn", "La", "Ge", "Ge", "Ge", "Ge", "Ge", "La", "La", "Si", "Si", "Si", "Si", "Si", "Ge", "Ge", "Ge", "Ge", "Ge", "Si", "Si", "Si", "Si", "Si", "Ge", "Ge", "Ge", "Ge", "Ge", "Si", "Si", "Si", "Si", "Si", "Ge", "Ge", "Ge", "Ge", "Ge", "Si", "Si", "Si", "Si", "Si", "Ge", "Ge", "Ge", "Ge", "Ge", "Si", "Si", "Si", "Si", "Si", "Ge", "Ge", "Ge", "Ge", "Ge", "Si", "Si", "Si", "Si", "Si", "Ge", "Ge", "Ge", "Ge", "Ge", "Si", "Si", "Si", "Si", "Si", "Ge", "Ge", "Ge", "Ge", "Ge", "Si", "Si", "Si", "Si", "Si", "Ge", "Ge", "Ge", "Ge", "Ge", "La", "Zn", "Zn", "Zn", "La", "La", "Zn", "Zn", "Zn", "Zn", "Zn", "Zn", "Zn", "Zn", "Zn", "Zn", "La", "La", "La", "Zn", "Zn", "Zn", "Zn", "Zn", "Zn", "Zn", "Zn", "Zn", "Zn", "Zn", "Zn", "Zn", "Zn", "Zn", "La", "La", "La", "Zn", "Zn", "Zn", "Zn", "Zn", "Zn"], "cartesian_positions_angstrom": [[-7.739, 7.595, -15.265], [-10.32, 8.346, -15.251], [-1.143, 1.217, -15.235], [-5.733, 9.584, -15.158], [-5.116, 6.925, -15.096], [-4.384, 4.337, -15.051], [0.722, 3.146, -15.137], [0.13, 5.681, -15.014], [-2.447, 6.218, -14.913], [-8.338, 10.323, -13.456], [-3.32, 8.786, -13.139], [-6.376, 7.802, -13.102], [-9.203, 7.514, -13.124], [0.372, 1.554, -13.121], [1.496, 4.81, -13.07], [-4.226, 5.764, -12.927], [-0.757, 6.881, -12.881], [-1.708, 3.881, -12.628], [-5.948, 9.72, -11.534], [0.985, 3.182, -11.173], [0.031, 5.716, -10.644], [-3.845, 6.287, -10.499], [-3.855, 8.812, -10.139], [0.049, 0.213, -10.291], [-7.802, 7.849, -10.162], [-1.954, 2.088, -9.2], [2.06, 2.125, -9.124], [-1.889, 5.866, -9.156], [-5.718, 5.803, -9.04], [-5.818, 9.726, -8.924], [1.902, 4.048, -7.682], [-1.988, 3.953, -7.701], [-1.863, 7.768, -7.652], [-9.825, 7.911, -7.594], [-5.89, 7.736, -7.545], [-0.061, 0.011, -6.261], [-3.863, 7.832, -6.261], [-7.868, 7.836, -6.215], [-0.034, 3.928, -6.274], [-3.882, 3.922, -6.228], [0.0, 1.96, -4.852], [-7.841, 5.881, -4.852], [-7.841, 9.802, -4.852], [0.0, 5.881, -4.852], [-3.921, 5.881, -4.852], [-5.881, 9.802, -3.465], [-1.96, 5.881, -3.465], [-5.881, 5.881, -3.465], [1.96, 1.96, -3.465], [-1.96, 1.96, -3.465], [-9.802, 7.841, -2.079], [-5.881, 3.921, -2.079], [-5.881, 7.841, -2.079], [1.96, 3.921, -2.079], [-1.96, 3.921, -2.079], [-3.921, 7.841, -0.693], [0.0, 3.921, -0.693], [-3.921, 3.921, -0.693], [-7.841, 7.841, -0.693], [0.0, 0.0, -0.693], [-7.841, 5.881, 0.693], [0.0, 5.881, 0.693], [-3.921, 5.881, 0.693], [-7.841, 9.802, 0.693], [0.0, 1.96, 0.693], [-1.96, 5.881, 2.079], [1.96, 1.96, 2.079], [-1.96, 1.96, 2.079], [-5.881, 5.881, 2.079], [-5.881, 9.802, 2.079], [-5.881, 3.921, 3.465], [1.96, 3.921, 3.465], [-1.96, 3.921, 3.465], [-5.881, 7.841, 3.465], [-9.802, 7.841, 3.465], [0.0, 3.921, 4.852], [-7.841, 7.841, 4.852], [0.0, 0.0, 4.852], [-3.921, 3.921, 4.852], [-3.921, 7.841, 4.852], [0.018, 5.873, 6.237], [-7.867, 9.785, 6.258], [-0.016, 1.945, 6.25], [-3.882, 5.9, 6.231], [-7.858, 5.893, 6.247], [-5.856, 5.986, 7.578], [-1.919, 5.889, 7.638], [-1.967, 1.907, 7.66], [-5.909, 9.779, 7.654], [-9.841, 9.724, 7.665], [-5.791, 4.033, 8.881], [-1.946, 3.894, 9.016], [1.889, 3.834, 9.046], [-9.892, 7.763, 9.095], [-5.873, 7.862, 9.107], [-3.747, 8.016, 10.32], [-3.902, 4.085, 10.388], [-0.054, 3.816, 10.491], [-7.923, 7.818, 10.486], [-7.986, 11.589, 10.528], [-3.15, 6.127, 11.631], [-0.237, 5.993, 11.699], [-7.366, 5.897, 11.876], [-0.329, 1.759, 11.952], [-8.261, 9.642, 12.019], [-9.927, 7.33, 13.26], [-6.659, 7.93, 13.42], [-2.182, 2.872, 13.461], [-4.156, 8.047, 13.512], [1.136, 3.716, 13.511], [-4.888, 4.807, 13.6], [-1.725, 5.516, 13.636], [-2.774, 6.923, 15.548], [-1.205, 1.714, 15.613], [-7.388, 5.723, 15.594], [-7.943, 8.37, 15.616], [-0.022, 6.216, 15.611], [-5.376, 7.507, 15.64], [-2.047, 4.238, 15.676], [-8.388, 10.953, 15.732], [-10.442, 9.081, 15.797], [-5.906, 10.295, 17.73], [-4.663, 4.99, 17.721], [0.624, 3.713, 17.793], [-8.887, 9.404, 17.85], [-3.776, 8.023, 17.7], [-2.403, 2.783, 17.76], [-6.838, 7.272, 17.762], [-1.622, 5.889, 17.697], [-0.275, 0.712, 17.859], [-7.244, 5.691, 19.8], [-2.015, 4.359, 19.815], [-8.524, 10.918, 19.93], [-7.878, 8.307, 19.896], [-2.674, 6.978, 19.795], [-1.34, 1.757, 19.898], [-10.474, 8.954, 19.913], [-5.285, 7.646, 19.833], [-0.053, 6.323, 19.821], [-5.931, 10.268, 21.968], [-4.63, 5.04, 21.845], [0.631, 3.696, 21.957], [-8.953, 9.338, 22.052], [-3.719, 8.099, 21.873], [-2.407, 2.823, 21.934], [-6.849, 7.254, 21.964], [-1.605, 5.886, 21.879], [-0.253, 0.686, 22.033]]}, "structure_relaxed_in_r2scan": {"lattice_angstrom": [[3.921, 3.921, 0.0], [-11.762, 7.841, 0.0], [3.748, -5.25, 39.229]], "species": ["Zn", "Zn", "Zn", "Zn", "Zn", "Zn", "Zn", "Zn", "Zn", "La", "La", "Zn", "Zn", "Zn", "Zn", "Zn", "Zn", "La", "Ge", "Ge", "Ge", "Ge", "Ge", "La", "La", "Si", "Si", "Si", "Si", "Si", "Ge", "Ge", "Ge", "Ge", "Ge", "Si", "Si", "Si", "Si", "Si", "Ge", "Ge", "Ge", "Ge", "Ge", "Si", "Si", "Si", "Si", "Si", "Ge", "Ge", "Ge", "Ge", "Ge", "Si", "Si", "Si", "Si", "Si", "Ge", "Ge", "Ge", "Ge", "Ge", "Si", "Si", "Si", "Si", "Si", "Ge", "Ge", "Ge", "Ge", "Ge", "Si", "Si", "Si", "Si", "Si", "Ge", "Ge", "Ge", "Ge", "Ge", "Si", "Si", "Si", "Si", "Si", "Ge", "Ge", "Ge", "Ge", "Ge", "Si", "Si", "Si", "Si", "Si", "Ge", "Ge", "Ge", "Ge", "Ge", "La", "Zn", "Zn", "Zn", "La", "La", "Zn", "Zn", "Zn", "Zn", "Zn", "Zn", "Zn", "Zn", "Zn", "Zn", "La", "La", "La", "Zn", "Zn", "Zn", "Zn", "Zn", "Zn", "Zn", "Zn", "Zn", "Zn", "Zn", "Zn", "Zn", "Zn", "Zn", "La", "La", "La", "Zn", "Zn", "Zn", "Zn", "Zn", "Zn"], "cartesian_positions_angstrom": [[-7.752, 7.633, -15.296], [-10.324, 8.352, -15.261], [-1.135, 1.247, -15.242], [-5.763, 9.599, -15.19], [-5.139, 6.94, -15.107], [-4.4, 4.36, -15.053], [0.74, 3.151, -15.17], [0.138, 5.698, -15.037], [-2.458, 6.238, -14.943], [-8.335, 10.322, -13.414], [-3.383, 8.8, -13.133], [-6.402, 7.816, -13.105], [-9.205, 7.472, -13.137], [0.408, 1.553, -13.102], [1.515, 4.797, -13.074], [-4.248, 5.774, -12.9], [-0.786, 6.904, -12.877], [-1.677, 3.876, -12.706], [-5.978, 9.737, -11.484], [0.989, 3.21, -11.113], [-0.006, 5.695, -10.637], [-3.864, 6.316, -10.468], [-3.798, 8.817, -10.135], [0.078, 0.239, -10.264], [-7.775, 7.837, -10.181], [-1.973, 2.068, -9.201], [2.118, 2.126, -9.13], [-1.911, 5.851, -9.12], [-5.706, 5.812, -8.988], [-5.776, 9.723, -8.916], [1.895, 4.039, -7.669], [-1.998, 3.921, -7.697], [-1.863, 7.763, -7.635], [-9.82, 7.895, -7.595], [-5.893, 7.743, -7.525], [-0.064, 0.007, -6.253], [-3.864, 7.835, -6.251], [-7.871, 7.84, -6.201], [-0.043, 3.918, -6.271], [-3.877, 3.919, -6.217], [0.0, 1.96, -4.852], [-7.841, 5.881, -4.852], [-7.841, 9.802, -4.852], [0.0, 5.881, -4.852], [-3.921, 5.881, -4.852], [-5.881, 9.802, -3.465], [-1.96, 5.881, -3.465], [-5.881, 5.881, -3.465], [1.96, 1.96, -3.465], [-1.96, 1.96, -3.465], [-9.802, 7.841, -2.079], [-5.881, 3.921, -2.079], [-5.881, 7.841, -2.079], [1.96, 3.921, -2.079], [-1.96, 3.921, -2.079], [-3.921, 7.841, -0.693], [0.0, 3.921, -0.693], [-3.921, 3.921, -0.693], [-7.841, 7.841, -0.693], [0.0, 0.0, -0.693], [-7.841, 5.881, 0.693], [0.0, 5.881, 0.693], [-3.921, 5.881, 0.693], [-7.841, 9.802, 0.693], [0.0, 1.96, 0.693], [-1.96, 5.881, 2.079], [1.96, 1.96, 2.079], [-1.96, 1.96, 2.079], [-5.881, 5.881, 2.079], [-5.881, 9.802, 2.079], [-5.881, 3.921, 3.465], [1.96, 3.921, 3.465], [-1.96, 3.921, 3.465], [-5.881, 7.841, 3.465], [-9.802, 7.841, 3.465], [0.0, 3.921, 4.852], [-7.841, 7.841, 4.852], [0.0, 0.0, 4.852], [-3.921, 3.921, 4.852], [-3.921, 7.841, 4.852], [0.014, 5.873, 6.226], [-7.863, 9.786, 6.253], [-0.009, 1.945, 6.238], [-3.892, 5.9, 6.221], [-7.859, 5.892, 6.243], [-5.859, 5.972, 7.57], [-1.929, 5.89, 7.61], [-1.964, 1.908, 7.63], [-5.907, 9.778, 7.649], [-9.836, 9.736, 7.649], [-5.799, 4.015, 8.869], [-1.95, 3.894, 8.974], [1.894, 3.849, 9.024], [-9.872, 7.778, 9.071], [-5.864, 7.85, 9.096], [-3.748, 7.986, 10.319], [-3.897, 4.058, 10.341], [-0.061, 3.82, 10.43], [-7.904, 7.82, 10.46], [-7.972, 11.608, 10.481], [-3.114, 6.077, 11.585], [-0.274, 5.974, 11.656], [-7.347, 5.897, 11.836], [-0.318, 1.788, 11.901], [-8.251, 9.646, 11.982], [-9.92, 7.311, 13.274], [-6.655, 7.934, 13.446], [-2.148, 2.885, 13.427], [-4.2, 8.194, 13.582], [1.196, 3.702, 13.49], [-4.89, 4.843, 13.598], [-1.746, 5.502, 13.62], [-2.739, 6.951, 15.547], [-1.269, 1.681, 15.66], [-7.317, 5.75, 15.653], [-7.972, 8.388, 15.636], [-0.03, 6.242, 15.627], [-5.37, 7.556, 15.686], [-2.034, 4.232, 15.66], [-8.42, 10.952, 15.756], [-10.479, 9.065, 15.818], [-5.918, 10.307, 17.746], [-4.663, 4.998, 17.706], [0.61, 3.706, 17.776], [-8.896, 9.413, 17.877], [-3.766, 8.033, 17.718], [-2.406, 2.789, 17.779], [-6.848, 7.299, 17.782], [-1.629, 5.886, 17.72], [-0.282, 0.707, 17.885], [-7.243, 5.694, 19.821], [-2.023, 4.363, 19.833], [-8.537, 10.927, 19.97], [-7.884, 8.311, 19.918], [-2.674, 6.991, 19.825], [-1.35, 1.759, 19.916], [-10.486, 8.963, 19.95], [-5.286, 7.652, 19.856], [-0.065, 6.331, 19.835], [-5.919, 10.292, 21.985], [-4.64, 5.036, 21.915], [0.618, 3.702, 22.019], [-8.937, 9.356, 22.075], [-3.74, 8.086, 21.902], [-2.415, 2.822, 21.941], [-6.836, 7.286, 21.99], [-1.61, 5.89, 21.893], [-0.274, 0.7, 22.062]]}}, {"contact_face": "(11-20)", "contact_strains_percent": [4.3, -6.7], "area_angstrom2": 76.9, "formula": "Ge41La15Si38Zn53", "electron_barrier_eV": 0.28, "hole_barrier_eV": 0.75, "interface_energy_J_per_m2": 0.52, "rough_electron_barriers_at_the_semiconductors_upper_and_lower_faces_from_the_field_in_its_middle_eV": [0.22, 0.34], "k_mesh": [4, 4, 1], "largest_force_eV_per_angstrom": 0.088, "relaxation_settled": true, "thickest_mixed_layer_angstrom": 2.1, "contact_atoms": 68, "contact_atoms_over_3.6_angstrom_from_the_semiconductors": 44, "structure_from_the_learned_potential": {"lattice_angstrom": [[3.921, 7.841, 0.0], [-7.841, 3.921, 0.0], [3.328, 0.941, 38.33]], "species": ["Zn", "Zn", "La", "La", "Zn", "Zn", "Zn", "Zn", "Zn", "Zn", "Zn", "Zn", "Zn", "Zn", "Zn", "Zn", "Zn", "Ge", "La", "La", "Zn", "La", "Ge", "Ge", "Ge", "Ge", "Ge", "Si", "Si", "Si", "Si", "Si", "Ge", "Ge", "Ge", "Ge", "Ge", "Si", "Si", "Si", "Si", "Si", "Ge", "Ge", "Ge", "Ge", "Ge", "Si", "Si", "Si", "Si", "Si", "Ge", "Ge", "Ge", "Ge", "Ge", "Si", "Si", "Si", "Si", "Si", "Ge", "Ge", "Ge", "Ge", "Ge", "Si", "Si", "Si", "Si", "Si", "Ge", "Ge", "Ge", "Ge", "Ge", "Si", "Si", "Si", "Si", "Si", "Ge", "Ge", "Ge", "Ge", "Ge", "Si", "Si", "Si", "Si", "Si", "La", "Ge", "Ge", "Ge", "Ge", "Ge", "Si", "Si", "La", "La", "Si", "Zn", "La", "Zn", "Zn", "Zn", "Zn", "Zn", "Zn", "Zn", "La", "Zn", "Zn", "Zn", "La", "Zn", "Zn", "Zn", "Zn", "Zn", "Zn", "La", "La", "Zn", "Zn", "Zn", "Zn", "Zn", "Zn", "Zn", "Zn", "Zn", "Zn", "La", "La", "Zn", "Zn", "Zn", "Zn", "Zn", "Zn", "Zn", "Zn", "Zn", "Zn"], "cartesian_positions_angstrom": [[1.387, 8.986, -15.949], [-0.498, 4.968, -15.616], [-3.482, 8.835, -15.602], [-5.465, 4.94, -15.498], [1.654, 6.377, -15.487], [-2.78, 3.662, -15.742], [-0.305, 2.459, -15.72], [-0.743, 7.509, -15.29], [-2.577, 5.923, -14.477], [-0.642, 10.007, -14.391], [3.291, 8.189, -14.324], [1.412, 3.719, -14.151], [0.928, 8.253, -13.541], [-2.78, 10.777, -13.285], [-4.421, 6.417, -12.922], [0.578, 5.828, -12.99], [0.976, 1.57, -12.671], [-4.663, 9.142, -12.761], [-1.722, 3.35, -12.84], [-1.708, 7.81, -11.989], [-4.796, 3.964, -12.096], [2.526, 7.711, -11.075], [-3.838, 2.112, -10.642], [-0.015, 5.31, -10.517], [0.108, 2.642, -10.428], [-3.973, 6.339, -10.38], [-3.984, 8.948, -10.219], [-1.896, 9.764, -9.164], [-1.958, 2.124, -9.085], [-1.935, 5.9, -9.094], [-5.898, 5.98, -9.0], [1.874, 5.679, -8.948], [-5.928, 3.907, -7.748], [1.977, 7.857, -7.726], [-1.871, 7.859, -7.66], [-2.014, 3.992, -7.608], [-5.895, 7.78, -7.439], [0.052, 7.844, -6.258], [-3.993, 3.926, -6.268], [-3.847, 7.843, -6.23], [-0.005, -0.004, -6.285], [-0.063, 3.922, -6.196], [-3.921, 1.96, -4.852], [-3.921, 5.881, -4.852], [-3.921, 9.802, -4.852], [0.0, 1.96, -4.852], [0.0, 5.881, -4.852], [1.96, 5.881, -3.465], [-1.96, 1.96, -3.465], [-1.96, 5.881, -3.465], [-1.96, 9.802, -3.465], [-5.881, 5.881, -3.465], [1.96, 7.841, -2.079], [-1.96, 3.921, -2.079], [-1.96, 7.841, -2.079], [-5.881, 3.921, -2.079], [1.96, 3.921, -2.079], [-3.921, 7.841, -0.693], [0.0, 0.0, -0.693], [0.0, 3.921, -0.693], [0.0, 7.841, -0.693], [-3.921, 3.921, -0.693], [-3.921, 9.802, 0.693], [0.0, 1.96, 0.693], [0.0, 5.881, 0.693], [-3.921, 1.96, 0.693], [-3.921, 5.881, 0.693], [-1.96, 5.881, 2.079], [-1.96, 9.802, 2.079], [-5.881, 5.881, 2.079], [1.96, 5.881, 2.079], [-1.96, 1.96, 2.079], [-1.96, 7.841, 3.465], [-5.881, 3.921, 3.465], [1.96, 3.921, 3.465], [1.96, 7.841, 3.465], [-1.96, 3.921, 3.465], [0.0, 3.921, 4.852], [0.0, 7.841, 4.852], [-3.921, 3.921, 4.852], [-3.921, 7.841, 4.852], [0.0, 0.0, 4.852], [-0.005, 5.879, 6.16], [-3.894, 1.986, 6.205], [-3.931, 5.887, 6.339], [-3.87, 9.786, 6.31], [-0.022, 1.941, 6.195], [-1.948, 1.994, 7.608], [1.876, 5.912, 7.617], [-1.809, 9.742, 7.726], [-1.819, 5.835, 7.741], [-6.046, 5.906, 7.731], [-3.946, 7.714, 9.076], [1.466, 7.883, 8.919], [0.972, 4.161, 9.02], [-1.59, 3.821, 9.099], [-1.023, 7.829, 9.104], [-5.915, 3.851, 9.143], [-3.706, 10.33, 10.582], [-4.366, 4.832, 10.865], [0.456, 1.927, 10.887], [-3.504, 1.955, 11.395], [2.176, 7.467, 11.258], [1.838, 4.977, 11.458], [-1.541, 5.691, 11.504], [-4.501, 7.016, 12.026], [-6.07, 3.269, 12.18], [-2.773, 8.698, 12.46], [0.889, 6.816, 13.248], [-1.121, 3.001, 13.358], [-5.23, 5.113, 13.393], [-3.3, 6.585, 14.334], [3.675, 7.884, 14.381], [-5.281, 2.602, 14.438], [-2.896, 1.432, 14.483], [-0.923, 5.35, 14.541], [1.73, 3.989, 14.503], [-1.152, 7.921, 14.33], [-3.116, 4.002, 14.612], [-3.117, 8.881, 15.755], [-5.078, 4.937, 15.934], [0.793, 6.957, 15.855], [-1.155, 2.969, 15.93], [-2.168, 5.97, 17.256], [-4.13, 2.016, 17.224], [2.771, 5.938, 17.183], [0.801, 2.011, 17.253], [0.498, 4.647, 17.211], [-1.434, 0.669, 17.227], [-4.804, 7.296, 17.18], [-6.814, 3.35, 17.199], [0.81, 6.915, 18.598], [-1.177, 3.006, 18.579], [-3.117, 8.884, 18.586], [-5.088, 4.954, 18.606], [1.803, 3.976, 19.87], [-0.188, 0.043, 20.025], [-1.164, 7.9, 19.948], [-3.128, 3.988, 19.925], [-3.362, 6.57, 20.037], [-5.346, 2.634, 19.963], [-0.876, 5.322, 20.005], [-2.856, 1.394, 19.924], [-3.051, 8.882, 21.409], [-5.025, 4.903, 21.366], [0.851, 6.933, 21.284], [-1.222, 2.994, 21.273]]}, "structure_relaxed_in_r2scan": {"lattice_angstrom": [[3.921, 7.841, 0.0], [-7.841, 3.921, 0.0], [3.324, 0.936, 38.454]], "species": ["Zn", "Zn", "La", "La", "Zn", "Zn", "Zn", "Zn", "Zn", "Zn", "Zn", "Zn", "Zn", "Zn", "Zn", "Zn", "Zn", "Ge", "La", "La", "Zn", "La", "Ge", "Ge", "Ge", "Ge", "Ge", "Si", "Si", "Si", "Si", "Si", "Ge", "Ge", "Ge", "Ge", "Ge", "Si", "Si", "Si", "Si", "Si", "Ge", "Ge", "Ge", "Ge", "Ge", "Si", "Si", "Si", "Si", "Si", "Ge", "Ge", "Ge", "Ge", "Ge", "Si", "Si", "Si", "Si", "Si", "Ge", "Ge", "Ge", "Ge", "Ge", "Si", "Si", "Si", "Si", "Si", "Ge", "Ge", "Ge", "Ge", "Ge", "Si", "Si", "Si", "Si", "Si", "Ge", "Ge", "Ge", "Ge", "Ge", "Si", "Si", "Si", "Si", "Si", "La", "Ge", "Ge", "Ge", "Ge", "Ge", "Si", "Si", "La", "La", "Si", "Zn", "La", "Zn", "Zn", "Zn", "Zn", "Zn", "Zn", "Zn", "La", "Zn", "Zn", "Zn", "La", "Zn", "Zn", "Zn", "Zn", "Zn", "Zn", "La", "La", "Zn", "Zn", "Zn", "Zn", "Zn", "Zn", "Zn", "Zn", "Zn", "Zn", "La", "La", "Zn", "Zn", "Zn", "Zn", "Zn", "Zn", "Zn", "Zn", "Zn", "Zn"], "cartesian_positions_angstrom": [[1.408, 9.037, -15.947], [-0.481, 5.001, -15.546], [-3.49, 8.841, -15.649], [-5.464, 4.927, -15.542], [1.653, 6.425, -15.524], [-2.775, 3.701, -15.8], [-0.295, 2.489, -15.754], [-0.754, 7.542, -15.374], [-2.6, 5.965, -14.484], [-0.658, 10.011, -14.416], [3.298, 8.185, -14.336], [1.449, 3.72, -14.185], [0.923, 8.224, -13.581], [-2.804, 10.753, -13.266], [-4.427, 6.419, -12.887], [0.575, 5.798, -12.96], [0.968, 1.563, -12.668], [-4.679, 9.104, -12.734], [-1.779, 3.288, -12.927], [-1.689, 7.883, -12.059], [-4.822, 3.949, -12.092], [2.493, 7.673, -11.108], [-3.839, 2.126, -10.591], [-0.031, 5.269, -10.5], [0.086, 2.627, -10.426], [-3.961, 6.348, -10.356], [-3.967, 8.935, -10.189], [-1.886, 9.77, -9.124], [-1.959, 2.107, -9.057], [-1.942, 5.873, -9.056], [-5.901, 5.975, -9.0], [1.87, 5.676, -8.934], [-5.918, 3.912, -7.728], [1.973, 7.841, -7.704], [-1.874, 7.846, -7.654], [-2.003, 3.974, -7.582], [-5.894, 7.769, -7.44], [0.042, 7.84, -6.247], [-3.982, 3.922, -6.254], [-3.85, 7.842, -6.226], [-0.001, -0.007, -6.279], [-0.052, 3.924, -6.183], [-3.921, 1.96, -4.852], [-3.921, 5.881, -4.852], [-3.921, 9.802, -4.852], [0.0, 1.96, -4.852], [0.0, 5.881, -4.852], [1.96, 5.881, -3.465], [-1.96, 1.96, -3.465], [-1.96, 5.881, -3.465], [-1.96, 9.802, -3.465], [-5.881, 5.881, -3.465], [1.96, 7.841, -2.079], [-1.96, 3.921, -2.079], [-1.96, 7.841, -2.079], [-5.881, 3.921, -2.079], [1.96, 3.921, -2.079], [-3.921, 7.841, -0.693], [0.0, 0.0, -0.693], [0.0, 3.921, -0.693], [0.0, 7.841, -0.693], [-3.921, 3.921, -0.693], [-3.921, 9.802, 0.693], [0.0, 1.96, 0.693], [0.0, 5.881, 0.693], [-3.921, 1.96, 0.693], [-3.921, 5.881, 0.693], [-1.96, 5.881, 2.079], [-1.96, 9.802, 2.079], [-5.881, 5.881, 2.079], [1.96, 5.881, 2.079], [-1.96, 1.96, 2.079], [-1.96, 7.841, 3.465], [-5.881, 3.921, 3.465], [1.96, 3.921, 3.465], [1.96, 7.841, 3.465], [-1.96, 3.921, 3.465], [0.0, 3.921, 4.852], [0.0, 7.841, 4.852], [-3.921, 3.921, 4.852], [-3.921, 7.841, 4.852], [0.0, 0.0, 4.852], [0.005, 5.878, 6.154], [-3.911, 1.981, 6.206], [-3.91, 5.895, 6.3], [-3.868, 9.782, 6.306], [-0.027, 1.945, 6.184], [-1.958, 1.984, 7.582], [1.888, 5.888, 7.603], [-1.823, 9.774, 7.727], [-1.815, 5.839, 7.688], [-6.016, 5.93, 7.647], [-3.922, 7.684, 9.151], [1.459, 7.856, 8.883], [0.976, 4.077, 8.949], [-1.585, 3.833, 9.06], [-1.008, 7.834, 9.063], [-5.938, 3.951, 9.063], [-3.735, 10.35, 10.504], [-4.375, 4.831, 10.79], [0.425, 1.914, 10.924], [-3.463, 1.962, 11.427], [2.119, 7.418, 11.218], [1.824, 4.923, 11.458], [-1.503, 5.678, 11.508], [-4.462, 6.977, 12.041], [-6.103, 3.237, 12.154], [-2.837, 8.721, 12.619], [0.87, 6.833, 13.26], [-1.138, 3.014, 13.358], [-5.219, 5.066, 13.364], [-3.321, 6.569, 14.378], [3.655, 7.912, 14.42], [-5.297, 2.589, 14.43], [-2.929, 1.445, 14.501], [-0.956, 5.357, 14.554], [1.708, 3.992, 14.491], [-1.137, 7.901, 14.398], [-3.12, 3.997, 14.669], [-3.126, 8.894, 15.772], [-5.071, 4.929, 15.958], [0.805, 6.949, 15.91], [-1.147, 2.98, 15.953], [-2.177, 5.979, 17.339], [-4.125, 2.026, 17.267], [2.776, 5.937, 17.226], [0.805, 2.024, 17.244], [0.504, 4.643, 17.233], [-1.421, 0.665, 17.282], [-4.825, 7.311, 17.172], [-6.825, 3.365, 17.225], [0.837, 6.905, 18.672], [-1.168, 3.001, 18.624], [-3.129, 8.892, 18.63], [-5.088, 4.942, 18.637], [1.818, 3.95, 19.91], [-0.184, 0.036, 20.098], [-1.172, 7.915, 20.008], [-3.128, 3.986, 19.993], [-3.343, 6.56, 20.134], [-5.326, 2.626, 20.064], [-0.876, 5.326, 20.089], [-2.859, 1.402, 19.997], [-3.049, 8.901, 21.516], [-5.024, 4.896, 21.442], [0.84, 6.953, 21.379], [-1.211, 2.988, 21.339]]}}], "notes_on_the_results": {"notes": ["in 2 of its 4 cells the two crystals have mixed, so the interface isn't abrupt: the barrier there is that of the mixed layer found, and not of the contact's own crystal and face, and the interface energy includes the heat of that reaction, as far as this thin cell and short search let it go", "the search could add or remove atoms at the chemical potentials given, as if from a reservoir, and the interface energy includes what that gained; had the two crystals been their only source, with pure elements left over, the same cells would give 0.98 J/m², or less if those elements reacted in turn"]}, "run_times": ["structure search with the learned potential PET-MAD, 4 runs (147 to 186 atoms): 526 to 906 s each on 16 vCPUs (AMD EPYC, Intel Xeon).", "r²SCAN relaxation in our DFT code, 4 runs (147 to 186 atoms): 153 to 329 s each on 16 vCPUs (AMD EPYC, Intel Xeon).", "r²SCAN single point in our DFT code (183 atoms): 599 s on 60 vCPUs (AMD EPYC).", "r²SCAN single point in our DFT code (186 atoms): 153 s on 60 vCPUs (AMD EPYC).", "r²SCAN single point in our DFT code, 2 runs (147 to 148 atoms): 165 to 189 s each on 16 vCPUs (AMD EPYC)."]}